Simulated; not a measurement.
{"formula": "Tl2BaPuBr8", "space_group": "P2/m", "property": "refractive index and optical absorption", "method": {"name": "r²SCAN+rVV10 by independent particles, moved to HSE06's gap, without excitons, local fields, phonons or spin–orbit coupling", "program": "dft", "known_error": "We have no test on magnets, and in our tests on 54 other crystals with direct gaps over 1.2 eV, it missed the refractive index measured below the gap by 3% on average."}, "notes": ["Spin–orbit coupling, which is left out, splits a partly filled f shell, and may change the gap and this spectrum markedly.", "The onsets share the error of HSE06's gap. We have no test on such magnets, and in our tests on four magnetic dioxides of actinides HSE06 missed the measured gap by 0.3 eV on average.", "The remaining notes are on the crystal's structure and ground state.", "A partly filled 5f shell has several states in r²SCAN, and a calculation can end in one that is up to 0.1 eV per atom above the lowest, with another gap and another ranking of the magnetic orders.", "r²SCAN puts the filled 5f levels of plutonium too high and the empty ones too low, so the real gap may be much wider than r²SCAN's, as it was by 1.5 to 2 eV in our tests of three dioxides.", "r²SCAN+rVV10 can choose the wrong magnetic order, or give one to a crystal that really has none."], "caution": "Some of these results are doubtful; see the notes after them.", "structure": {"cell": {"a": 7.673, "b": 9.985, "c": 5.735, "beta": 103.12}, "sites": [["Tl", "2i", 0, 0.2458, 0], ["Ba", "1g", 0.5, 0, 0.5], ["Pu", "1h", 0.5, 0.5, 0.5], ["Br", "2m", 0.2534, 0, -0.039], ["Br", "2n", 0.2843, 0.5, 0.0479], ["Br", "4o", 0.2741, 0.283, 0.5495]], "relaxed_in": "r²SCAN+rVV10", "starting_structure": "a calculated one from the Alexandria database"}, "values": {"refractive_index_at_long_wavelengths": 2.21, "electronic_permittivity": 4.88, "refractive_index_at_589_nm": 2.04, "refractive_index_at_589_nm_by_polarisation": {"at 25° from c": 1.92, "at 12° from a": 2.01, "along b": 2.2}, "birefringence_at_long_wavelengths": 0.252, "birefringence_at_589_nm": 0.288, "abbe_number": null, "onset_of_direct_absorption_at_1_per_μm_eV": 1.15, "onset_above_band_gap_eV": 0.03, "onset_of_direct_absorption_at_10_per_μm_eV": 1.5, "direct_absorption_at_589_nm_per_μm": 6.4, "efficiency_of_an_ideal_solar_cell_0.5_μm_thick_by_direct_absorption_percent": 31.9}, "ground_state": {"method": "r²SCAN+rVV10", "program": "dft", "energy_above_hull_meV_per_atom": 81, "magnetic_order": "antiferromagnetic", "kind_of_order_is_decided_in_this_method": false}, "notes_on_the_results": {"notes": ["Every transition is moved up by 0.59 eV, which makes the least direct gap 1.15 eV, as in HSE06. The band gap in HSE06 is 1.12 eV, and without phonons nothing is absorbed between the two.", "The transition across r²SCAN+rVV10's least direct gap is weak: its Kane energy 2|p|²/m is 0.03 eV, as a mean over polarisations. No transition at that point up to 3.0 eV higher has a mean Kane energy of 1 eV.", "The polarisations' onsets lie close together: their spread, from where one reaches 1 per μm to where all do, is 0.05 eV.", "Up to 8 eV, the mean ε₂, smoothed by 0.1 eV, has peaks of 2.7 at 1.4 eV, 2.1 at 4.9 eV and 5.6 at 6.8 eV.", "Light of 589 nm lies above the direct gap, so the index there is the real part of a complex one, which we haven't tested and which can change fast with the wavelength. The mean index rises by 0.0656 from 656 to 486 nm, for an Abbe number of 15.8, which doesn't count, since the crystal absorbs at or near those wavelengths.", "Sunlight (AM1.5G) offers 43.8 mA/cm² above the band gap of 1.12 eV, of which a film 500 nm thick on a mirror, with no reflection at its front, absorbs 42.0. With only the radiative loss of a perfect absorber with that gap, a film's efficiency would be 31.9%. That is as uncertain as the absorption near the edge.", "The shift exceeds the gap that it corrects, so the strength of the absorption near the edge is uncertain. Where that absorption is strong, the index is uncertain too, even at long wavelengths. In a magnet one shift for all transitions is crude, and those within an ion's own shell, which colour many such crystals, are missing. With Tl and Pu, spin–orbit coupling could lower the edge by anything from almost nothing to about 1.2 eV, and no value from this spectrum is corrected for that. If p, d or f levels of Tl and Pu form a band edge, spin–orbit coupling mixes them, which can brighten a weak or forbidden transition, though not one that parity forbids. r²SCAN+rVV10 misplaces the f levels of Pu, so the transitions from or to them are unreliable.", "The remaining notes are on the crystal's structure and ground state.", "The crystal's relaxation moved far from the starting structure.", "The ground state's moments on plutonium are the spins alone, without the orbital moments that spin–orbit coupling brings. The real moments on plutonium, and their order, may be quite different, or they may vanish.", "The magnetic order is undecided, since the lowest states are too close to rank with confidence."]}, "run_times": {"this_property": ["HSE06 single point with band energies, 2 runs (24 atoms, 12 k-points, bands at 5 k-points, spin-polarised): 23 to 33 min each on 32 vCPUs (Intel Xeon).", "PBEsol+U single point, 2 runs (24 atoms, 3 k-points, spin-polarised): 26 to 70 s each on 4 vCPUs (Intel Xeon).", "PBEsol+U search for the lowest filling of the orbitals (24 atoms, 3 k-points, spin-polarised, light settings): 5.5 min on 4 vCPUs (Intel Xeon).", "r²SCAN+rVV10 single point with independent-particle optics, 2 runs (24 atoms, 48 k-points, spin-polarised): 3.3 min (1 k-point for the optics, 75 empty bands) and 45 min (179 empty bands, k·p interpolation between the k-points) on 16 vCPUs (Intel Xeon).", "Together these used 43 vCPU-hours."]}}